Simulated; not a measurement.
{"formula": "La3Ag3Sb4", "space_group": "I-43d", "property": "effective masses", "method": {"name": "r²SCAN+rVV10 without spin–orbit coupling or phonons, as the bare bands' conductivity masses, averaged over each edge's carriers at 300 K", "program": "The DFT code and BoltzTraP2 26.3.1", "known_error": "In our tests against HSE06 with spin–orbit coupling, r²SCAN's mean masses were 8% off for the electrons of 12 semiconductors and 13% off for the holes of nine, which were mostly too light."}, "notes": ["The distance to the next band is the least at one k-point, among the states within 0.1 eV of the edge.", "Spin–orbit coupling on its heavy atoms can change the masses markedly.", "Spin–orbit coupling splits a degenerate valence top, and in our tests on nine cubic crystals made the holes' density-of-states mass 1.8 times lighter.", "Coordinates of k are in the reciprocal axes of the conventional cell.", "The remaining notes are on the crystal's structure and ground state.", "Without spin–orbit coupling, a narrow gap in r²SCAN+rVV10 of a compound of Sb, Te, Hg or Tl can be too wide as well as too narrow.", "With spin–orbit coupling a gap in r²SCAN+rVV10 is usually too narrow, so it needn't be nearer the real one than the gap without."], "caution": "The crystal's structure or ground state is in some doubt; see the notes after the results.", "values": {"electron_mass_mₑ": 0.33, "electron_density_of_states_mass_mₑ": 0.5, "effective_density_of_conduction_states_at_300_K_per_cm3": 9e+18, "conduction_bottom_at": "Γ", "distance_to_the_next_conduction_band_eV": 0.0, "hole_mass_mₑ": 1.0, "hole_density_of_states_mass_mₑ": 5.0, "effective_density_of_valence_states_at_300_K_per_cm3": 2.8e+20, "valence_top_at": "near k = (0.33, 0, 0)", "distance_to_the_next_valence_band_eV": 0.0}, "structure": {"cell": {"a": 10.175}, "sites": [["La", "12a", 0.375, 0, 0.25], ["Ag", "12b", 0.875, 0, 0.25], ["Sb", "16c", 0.0824, 0.0824, 0.0824]], "relaxed_in": "r²SCAN+rVV10", "starting_structure": "a calculated one from the Alexandria database"}, "ground_state": {"method": "r²SCAN+rVV10", "program": "dft", "energy_above_hull_meV_per_atom": 44, "magnetic_order": "none"}, "notes_on_the_results": {"notes": ["Two bands meet at the conduction bottom, to within 5 meV.", "Two bands meet at the valence top, to within 5 meV.", "The remaining notes are on the crystal's structure and ground state.", "The ground state's band edges weren't searched for again with spin–orbit coupling, so its gap with that may be too wide."]}, "run_times": {"this_property": ["r²SCAN+rVV10 single point with band energies, 7 runs (20 atoms, 4×4×4 k-mesh): from 15 s (bands at 10 k-points) to 5.0 min (bands at 320 k-points) on 16 vCPUs, summing to 17 min.", "r²SCAN+rVV10 single point with band energies (20 atoms, 4×4×4 k-mesh, bands at 1 k-point): 33 s on 4 vCPUs (Intel Xeon).", "BoltzTraP2, band interpolation and Boltzmann transport (20 atoms, 6 bands, 446 irreducible k-points): 6 s on 4 vCPUs (Intel Xeon).", "Together these used 4.6 vCPU-hours."]}}